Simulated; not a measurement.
{"formula": "ZnMnCr4S8", "space_group": "F-43m", "property": "Bader charges", "method": {"name": "r²SCAN, with Bader's analysis of the density", "program": "our DFT code", "known_error": "In our tests on over 100 crystals, our DFT code's and VASP's mean charges of an element differed by 0.01 e in the median, and by about 0.3 e at most, in perchlorates, where our DFT code's match a calculation with all the electrons."}, "notes": ["Sites are numbered by element in the order of the structure's list, and are given only where an element's atoms differ by 0.05 e or more.", "A Bader charge is not an oxidation state: in a salt it's usually smaller, and in an alloy it also counts how the atoms share the space.", "Our own script averages the atoms' charges, and gives any maximum of the density on a bond between two like atoms of a non-metal or metalloid to those atoms.", "The remaining notes are on the crystal's structure and ground state.", "r²SCAN can choose the wrong magnetic order, or give one to a crystal that really has none."], "caution": "The crystal's structure or ground state is in some doubt; see the notes after the results.", "values": {"mean_charges_e": {"Zn": 0.98, "Mn": 1.24, "Cr": 1.43, "S": -0.99}, "charges_of_unlike_sites_e": {"S1": -1.02, "S2": -0.96}, "mean_basin_volumes_Å3": {"Zn": 13.6, "Mn": 13.7, "Cr": 9.6, "S": 23.4}}, "structure": {"cell": {"a": 10.045}, "sites": [["Zn", "4a", 0, 0, 0], ["Mn", "4c", 0.25, 0.25, 0.25], ["Cr", "16e", 0.6246, 0.6246, 0.6246], ["S", "16e", 0.3861, 0.3861, 0.3861], ["S", "16e", 0.8651, 0.8651, 0.8651]], "relaxed_in": "r²SCAN", "starting_structure": "a calculated one from the Materials Project"}, "ground_state": {"method": "r²SCAN", "program": "our DFT code", "energy_above_hull_meV_per_atom": 1, "magnetic_order": "ferrimagnetic"}, "notes_on_the_results": {"notes": ["The remaining notes are on the crystal's structure and ground state.", "Without a U, the gap in r²SCAN of a compound with moments on an open d shell can be several times too narrow."]}, "run_times": {"this_property": ["Our DFT code, r²SCAN single point with Bader charges (14 atoms, 6×6×6 k-mesh, spin-polarised): 66 s on 4 vCPUs (AMD EPYC)."]}}